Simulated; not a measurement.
{"subject": "A step of wet etching: the Ti–O bond of Ti(OSiH₃)₂(OH)–OSiH₃, attacked in water by HCl, with 3 further water molecules", "context": "The cluster is a free molecule that stands for one site of a silicate of Ti, with no lattice to hold it. A metal starts with at most four neighbours here, fewer than it has in many solids, and so may react far more easily than its film. Its levels include its uptake of water, which is taken to be fast, so they aren't like for like with a nonmetal's. It can take up only the case's own few waters, which it shares with any second metal, so it may still have too few. The etchant is met in hydrochloric acid and the SC-2 clean. Clusters and etchants are crossed systematically, so this needn't be a workable etch, and one step's rate isn't a film's etch rate.", "cluster_smiles": "[OH][Ti:1]([O][SiH3])([O][SiH3])[O:2][SiH3]", "etchant_smiles": "[ClH:3]", "numbered_atoms": "1 is the centre, 2 leaves it, and 3 or an atom like it attacks. Protons on N, O, S and halogens are free to move, so the names are of the starting forms.", "total_charge": 0, "method": {"search": "A learned potential (OrbMol-v2), with a correction for the solvent that we fitted to DFT, searched at random for the complexes, intermediates and saddles, with protons passing directly or by way of the other molecules. It kept only paths on which the named etchant breaks the named bond, though a water may bind the centre too, and which leave the cluster's other bonds whole. So an attack by another of the molecules, on another bond or on a capping group may be faster. It also left out structures with a further bridge to a metal, which can be much lower. Most of that search ran on a quicker network that we taught to copy the potential, which then refined the lowest. A second search tried more of the waters on each metal, and other ways of sharing them and their protons, at the minima and saddles of the likelier paths, and a third did so again at those that then seemed to decide the barrier. DFT converged those that seemed clearly lower, and ωB97M-V chose among them. B3LYP-D4 binds each of a metal's ligands about 10 kJ/mol more weakly than ωB97M-V. That, and its liking for H₃O⁺, were then allowed for in choosing those forms, the paths and the side wells. All structures are closed shells, so no path by way of radicals, or of the solid's own electrons and holes, was searched.", "structures_and_vibrations": "B3LYP-D4 in PySCF, in a C-PCM continuum of water with SMD's radii (but at least 2 Å for metals), then converged the lowest candidates, followed each saddle downhill to both its ends by relaxations in short steps, and gave the vibrations, by differences of its forces. Its basis is def2-SVP on H to F, and def2-TZVP on heavier atoms without the main groups' f functions, with diffuse functions on N, chalcogens and halogens. Every structure, vibration and energy here is from DFT or beyond. ", "energies": "Final energies are single points by PySCF, in the def2-TZVPD basis with density fitting, in SMD's continuum of water at 25 °C, with SMD18's radii for Br and I and at least 2 Å for each metal. Elements past Kr have def2's scalar-relativistic core potentials, and there is no other relativity, no spin–orbit coupling and no counterpoise correction. The second continuum is C-PCM, with 1.2 times the van der Waals radii (1.32 Å for H, and at least 2.4 Å for metals) and no surface tensions. The values in a vacuum are on the same structures. There most ions with two or more negative charges don't bind their last electrons, which only the basis holds in. CCSD(T) is a composite estimate of its basis limit in a vacuum, with ωB97M-V's solvation energy added: Hartree–Fock in quadruple zeta, MP2's correlation extrapolated from triple and quadruple zeta (both by PySCF), and Psi4's DLPNO-CCSD(T) less its local MP2 in triple zeta, with its normal cut-offs, but for a tight one on pairs and looser ones on triples. The bases are jun-cc-pV(n+d)Z for H, B to F and Al to Cl, cc-pwCVnZ for the d block, and aug-cc-pwCVnZ less its highest diffuse shell for the heavier p block, with core potentials from Cu on. The d block's outer cores and the heavier p block's d shells are correlated, and other cores are frozen. On 14 small reactions of ours, the local approximation was 0.014 eV (0.6% of their mean size) from canonical CCSD(T) on average, and at most 0.04 eV (3%), and bound every complex a little too weakly.", "charges_and_bond_orders": "Charges, Wiberg's bond orders (both in intrinsic atomic orbitals) and frontier levels are ωB97M-V's in SMD. Atoms are numbered by their lines in that point's own structure, and angles are in degrees.", "free_energies": "A free energy adds to each method's energy the zero-point and thermal terms of a rigid rotor and harmonic oscillator, with Grimme's free-rotor entropy for soft modes, at 1 mol/L. Each state is the lowest arrangement that was found for it, with no symmetry number or entropy of conformers, so values are for one bond. Changes of conformer and of hydrogen bonds, the moves of protons away from an intermediate's centre or within the reactants' and products' complexes, and a metal's uptake of water are all taken to be fast.", "barriers_and_rates": "The barrier is the largest rise in free energy along the path, from the separate reactants, their complex, or any intermediate that is reached before that rise's top. B3LYP-D4, with estimated thermal terms, judges which minima off the path are so reached. But where such a minimum seemed deep enough to raise the barrier, and its way in lay within about 30 kJ/mol of that top, ωB97M-V at 25 °C settles it for all methods. Every method's barrier is along the path that is lowest by ωB97M-V, which needn't be its own lowest. Rates are Eyring's, with no tunnelling or recrossing. The continuum is that of pure water at 25 °C at every temperature, which is a rough stand-in for a hot or concentrated bath, and its own entropy is counted in the energy. Bringing molecules together costs a gas's entropy here, so a barrier from the separate reactants probably grows too fast with temperature, by roughly 15 kJ/mol in 100 K, and these rates give no reliable activation energy."}, "known_errors": "These calculations missed their check against measurements, in every method. On 31 measured rates of molecules in water, ωB97M-V's barriers are 13 kJ/mol (17%) off on average, which is over a hundredfold in rate. It orders 49 of 53 clearly different pairs of molecules' rates rightly, but its differences are about as far off as the measured ones are large. Against 19 etch rates of Si, Ge and their compounds, each taken as one site's barrier, it's 27 kJ/mol (30%) off, and orders only 16 of 21 clear pairs rightly, so it doesn't predict selectivities. Its 22 activation energies are 30 kJ/mol (51%) too low on average. No molecule tested an oxidation, fluoride's attack on Si, or any bond of Si or Ge but Si–O, and nothing tested HfO₂, ZrO₂, a low-k film or any III–V compound but AlN. For metals, ωB97M-V's barriers are 15 kJ/mol (29%) too low on average for eight exchanges on dissolved Al and Ga. Against nine etch rates of metals' oxides they are 44 (54%) too low, and order only 8 of 14 clear pairs rightly. In our own tests, three new searches in place of the one, with an earlier and less thorough way of following them up, moved 102 barriers by 4 kJ/mol (6%) on average, 13 of them by over 10, and by at most 26. Converging and vibrating the structures again in a triple-zeta basis on every atom moved 21 smaller cases' barriers by 1.2 kJ/mol (1.4%) on average, and by at most 4. The forces leave out the grid's response. Adding it, on a finer grid, moved 34 structures' free energies by 0.3 kJ/mol on average (0.4% of a typical barrier), and by at most 3.", "separate_reactants": {"about": "The zero of every level is the cluster alone at 1 mol/L, and the etchant together with its waters at 1 mol/L, each in the continuum. That leaves out the coming together of Cl⁻ and H₃O⁺ from a dilute bath, whose free energy is +22 kJ/mol by ωB97M-V at 1 mol/L, from three waters round each. Its metal has taken up no more water there, so the other levels include any that it then binds.", "cluster": {"centre": "Ti2", "centre's_charge": 1.52, "centre's_neighbours": [{"atoms": "Ti2–O7", "group": "O(Si), which leaves", "length_ang": 1.807, "bond_order": 0.95, "charge": -0.88, "hydrogen_bonds_accepted": 0}, {"atoms": "Ti2–O1", "group": "OH", "length_ang": 1.821, "bond_order": 0.98, "charge": -0.79, "hydrogen_bonds_accepted": 0, "angle_from_the_leaving_atom": 108}, {"atoms": "Ti2–O3", "group": "O(Si)", "length_ang": 1.801, "bond_order": 0.95, "charge": -0.88, "hydrogen_bonds_accepted": 0, "angle_from_the_leaving_atom": 110}, {"atoms": "Ti2–O5", "group": "O(Si)", "length_ang": 1.805, "bond_order": 0.94, "charge": -0.88, "hydrogen_bonds_accepted": 0, "angle_from_the_leaving_atom": 110}], "highest_filled_eV": -10.796, "lowest_empty_eV": 0.553, "imaginary_modes_counted_as_real_per_cm": ["7i"]}, "etchant_with_its_waters": {"molecules": "Cl⁻ + H₃O⁺ + 2 H₂O", "highest_filled_eV": -9.665}}, "mechanism": "binding first: the metal takes a new group, beside its waters or in place of one, and the bond breaks afterwards", "lowest_path_found": [{"point": "the reactants' complex", "molecules": "Si₃TiH₁₅O₆⁺ + Cl⁻ + H₂O", "free_energy_at_25_C_kJ_per_mol": {"ωB97M-V": -25.7, "PBE0-D3(BJ)": -11.7, "r²SCAN-D4": -20.0, "LC-ωPBE-D3(BJ)": -19.4, "ωB97M-V in C-PCM": -29.7}, "energy_without_thermal_terms_by_ωB97M-V_kJ_per_mol": -102.5, "centre": "Ti2", "centre's_charge": 1.47, "centre's_neighbours": [{"atoms": "Ti2–O7", "group": "O(Si), which leaves", "length_ang": 1.82, "bond_order": 0.97, "charge": -0.85, "hydrogen_bonds_accepted": 0}, {"atoms": "Ti2–O1", "group": "OH₂", "length_ang": 2.199, "bond_order": 0.28, "charge": -0.71, "hydrogen_bonds_accepted": 0, "angle_from_the_leaving_atom": 85}, {"atoms": "Ti2–O3", "group": "O(Si)", "length_ang": 1.813, "bond_order": 0.97, "charge": -0.85, "hydrogen_bonds_accepted": 0, "angle_from_the_leaving_atom": 101}, {"atoms": "Ti2–O5", "group": "O(Si)", "length_ang": 1.817, "bond_order": 0.98, "charge": -0.85, "hydrogen_bonds_accepted": 0, "angle_from_the_leaving_atom": 102}, {"atoms": "Ti2–O10", "group": "OH₂", "length_ang": 2.169, "bond_order": 0.31, "charge": -0.7, "hydrogen_bonds_accepted": 0, "angle_from_the_leaving_atom": 89}, {"atoms": "Ti2–O12", "group": "OH₂", "length_ang": 2.149, "bond_order": 0.32, "charge": -0.72, "hydrogen_bonds_accepted": 0, "angle_from_the_leaving_atom": 164}]}, {"point": "saddle 1", "what": "Between the two ends of its descents, Ti2–Cl9 forms.", "unstable_mode_per_cm": "166i", "that_mode_mostly_changes": ["Ti2–Cl9"], "free_energy_at_25_C_kJ_per_mol": {"ωB97M-V": 23.9, "PBE0-D3(BJ)": 36.5, "r²SCAN-D4": 29.7, "LC-ωPBE-D3(BJ)": 28.5, "ωB97M-V in C-PCM": 18.9}, "energy_without_thermal_terms_by_ωB97M-V_kJ_per_mol": -47.7, "centre": "Ti2", "centre's_charge": 1.45, "centre's_neighbours": [{"atoms": "Ti2–O7", "group": "OH(Si), which leaves", "length_ang": 2.208, "bond_order": 0.28, "charge": -0.87, "hydrogen_bonds_accepted": 0}, {"atoms": "Ti2–O1", "group": "OH", "length_ang": 1.823, "bond_order": 1.02, "charge": -0.75, "hydrogen_bonds_accepted": 0, "angle_from_the_leaving_atom": 90}, {"atoms": "Ti2–O3", "group": "O(Si)", "length_ang": 1.795, "bond_order": 1.03, "charge": -0.82, "hydrogen_bonds_accepted": 0, "angle_from_the_leaving_atom": 87}, {"atoms": "Ti2–O5", "group": "O(Si)", "length_ang": 1.81, "bond_order": 0.99, "charge": -0.84, "hydrogen_bonds_accepted": 0, "angle_from_the_leaving_atom": 163}, {"atoms": "Ti2–Cl9", "group": "Cl", "length_ang": 3.008, "bond_order": 0.2, "charge": -0.7, "hydrogen_bonds_accepted": 2, "angle_from_the_leaving_atom": 87}, {"atoms": "Ti2–O10", "group": "OH₂", "length_ang": 2.114, "bond_order": 0.36, "charge": -0.71, "hydrogen_bonds_accepted": 0, "angle_from_the_leaving_atom": 77}]}, {"point": "intermediate 1", "what": "an intermediate with the bond whole, and a new group other than water on the metal", "molecules": "Si₃TiH₁₃O₅Cl + 2 H₂O", "free_energy_at_25_C_kJ_per_mol": {"ωB97M-V": -3.2, "PBE0-D3(BJ)": 14.6, "r²SCAN-D4": 7.2, "LC-ωPBE-D3(BJ)": 2.4, "ωB97M-V in C-PCM": -1.4}, "energy_without_thermal_terms_by_ωB97M-V_kJ_per_mol": -77.9, "centre": "Ti2", "centre's_charge": 1.39, "centre's_neighbours": [{"atoms": "Ti2–O7", "group": "OH(Si), which leaves", "length_ang": 2.181, "bond_order": 0.29, "charge": -0.86, "hydrogen_bonds_accepted": 0}, {"atoms": "Ti2–O1", "group": "OH", "length_ang": 1.836, "bond_order": 0.98, "charge": -0.76, "hydrogen_bonds_accepted": 0, "angle_from_the_leaving_atom": 86}, {"atoms": "Ti2–O3", "group": "O(Si)", "length_ang": 1.83, "bond_order": 0.94, "charge": -0.86, "hydrogen_bonds_accepted": 0, "angle_from_the_leaving_atom": 170}, {"atoms": "Ti2–O5", "group": "O(Si)", "length_ang": 1.835, "bond_order": 0.92, "charge": -0.87, "hydrogen_bonds_accepted": 0, "angle_from_the_leaving_atom": 89}, {"atoms": "Ti2–Cl9", "group": "Cl", "length_ang": 2.466, "bond_order": 0.51, "charge": -0.58, "hydrogen_bonds_accepted": 0, "angle_from_the_leaving_atom": 82}, {"atoms": "Ti2–O11", "group": "OH₂", "length_ang": 2.183, "bond_order": 0.29, "charge": -0.72, "hydrogen_bonds_accepted": 0, "angle_from_the_leaving_atom": 82}]}, {"point": "saddle 2", "what": "Between the two ends of its descents, Ti2–O7 breaks.", "unstable_mode_per_cm": "57i", "that_mode_mostly_changes": ["Ti2–O7"], "free_energy_at_25_C_kJ_per_mol": {"ωB97M-V": 28.7, "PBE0-D3(BJ)": 36.7, "r²SCAN-D4": 33.1, "LC-ωPBE-D3(BJ)": 29.1, "ωB97M-V in C-PCM": 28.2}, "energy_without_thermal_terms_by_ωB97M-V_kJ_per_mol": -46.6, "centre": "Ti2", "centre's_charge": 1.43, "centre's_neighbours": [{"atoms": "Ti2–O7", "group": "OH(Si), which leaves", "length_ang": 3.193, "bond_order": 0.03, "charge": -0.89, "hydrogen_bonds_accepted": 1}, {"atoms": "Ti2–O1", "group": "OH", "length_ang": 1.804, "bond_order": 1.08, "charge": -0.72, "hydrogen_bonds_accepted": 0, "angle_from_the_leaving_atom": 174}, {"atoms": "Ti2–O3", "group": "O(Si)", "length_ang": 1.812, "bond_order": 0.96, "charge": -0.86, "hydrogen_bonds_accepted": 0, "angle_from_the_leaving_atom": 72}, {"atoms": "Ti2–O5", "group": "O(Si)", "length_ang": 1.808, "bond_order": 0.97, "charge": -0.84, "hydrogen_bonds_accepted": 0, "angle_from_the_leaving_atom": 74}, {"atoms": "Ti2–Cl9", "group": "Cl", "length_ang": 2.503, "bond_order": 0.48, "charge": -0.58, "hydrogen_bonds_accepted": 1, "angle_from_the_leaving_atom": 93}, {"atoms": "Ti2–O10", "group": "OH₂", "length_ang": 2.097, "bond_order": 0.39, "charge": -0.71, "hydrogen_bonds_accepted": 0, "angle_from_the_leaving_atom": 75}]}, {"point": "the products' complex", "molecules": "Si₂TiH₁₁O₅Cl + SiH₄O + H₂O", "free_energy_at_25_C_kJ_per_mol": {"ωB97M-V": 4.0, "PBE0-D3(BJ)": 18.2, "r²SCAN-D4": 10.1, "LC-ωPBE-D3(BJ)": 11.6, "ωB97M-V in C-PCM": 0.3}, "energy_without_thermal_terms_by_ωB97M-V_kJ_per_mol": -71.2, "centre": "Ti2", "centre's_charge": 1.42, "centre's_neighbours": [{"atoms": "Ti2–O7", "group": "OH(Si), which leaves", "length_ang": 3.879, "bond_order": 0, "charge": -0.88, "hydrogen_bonds_accepted": 2}, {"atoms": "Ti2–O1", "group": "OH", "length_ang": 1.872, "bond_order": 0.84, "charge": -0.77, "hydrogen_bonds_accepted": 1}, {"atoms": "Ti2–O3", "group": "O(Si)", "length_ang": 1.822, "bond_order": 0.96, "charge": -0.85, "hydrogen_bonds_accepted": 0}, {"atoms": "Ti2–O5", "group": "O(Si)", "length_ang": 1.807, "bond_order": 1.01, "charge": -0.84, "hydrogen_bonds_accepted": 0}, {"atoms": "Ti2–Cl9", "group": "Cl", "length_ang": 2.478, "bond_order": 0.51, "charge": -0.6, "hydrogen_bonds_accepted": 0}, {"atoms": "Ti2–O11", "group": "OH₂", "length_ang": 2.193, "bond_order": 0.29, "charge": -0.71, "hydrogen_bonds_accepted": 0}, {"atoms": "Ti2–O12", "group": "OH₂", "length_ang": 2.211, "bond_order": 0.28, "charge": -0.72, "hydrogen_bonds_accepted": 0}]}], "barrier": {"at_25_C_kJ_per_mol": {"ωB97M-V": 56.4, "PBE0-D3(BJ)": 48.6, "r²SCAN-D4": 53.1, "LC-ωPBE-D3(BJ)": 50.3, "ωB97M-V in C-PCM": 61.6}, "range_over_the_methods_kJ_per_mol": 13.0, "that_range_as_percent_of_ωB97M-V's_barrier": 23, "by_ωB97M-V_it_runs": "from intermediate 2, a side well that is reached more easily than that top, to saddle 2", "its_parts_by_ωB97M-V_kJ_per_mol": {"energy_in_a_vacuum": 9.5, "the_continuum": 44.9, "zero_point_energy": -3.1, "thermal_enthalpy": -3.2, "minus_T_times_entropy": 8.2}, "the_same_rise_by_the_structures'_B3LYP-D4_kJ_per_mol": 44.6}, "rates": [{"celsius": 25, "barrier_by_ωB97M-V_kJ_per_mol": 56.4, "log10_of_the_rate_per_second_with_1_mol_per_L_of_etchant_with_its_parts_together": {"ωB97M-V": 2.9, "PBE0-D3(BJ)": 4.3, "r²SCAN-D4": 3.5, "LC-ωPBE-D3(BJ)": 4.0, "ωB97M-V in C-PCM": 2.0}}, {"celsius": 80, "barrier_by_ωB97M-V_kJ_per_mol": 57.7, "log10_of_the_rate_per_second_with_1_mol_per_L_of_etchant_with_its_parts_together": {"ωB97M-V": 4.3, "PBE0-D3(BJ)": 5.5, "r²SCAN-D4": 4.9, "LC-ωPBE-D3(BJ)": 5.2, "ωB97M-V in C-PCM": 3.6}}], "other_minima": [{"point": "intermediate 2", "what": "an intermediate with the bond whole, and a new group other than water on the metal", "molecules": "Si₃TiH₁₃O₅Cl + 2 H₂O", "free_energy_at_25_C_kJ_per_mol": {"ωB97M-V": -27.6, "PBE0-D3(BJ)": -11.9, "r²SCAN-D4": -18.3, "LC-ωPBE-D3(BJ)": -21.3, "ωB97M-V in C-PCM": -33.4}, "energy_without_thermal_terms_by_ωB97M-V_kJ_per_mol": -101.0, "centre": "Ti2", "centre's_charge": 1.39, "centre's_neighbours": [{"atoms": "Ti2–O7", "group": "O(Si), which leaves", "length_ang": 1.83, "bond_order": 0.94, "charge": -0.86, "hydrogen_bonds_accepted": 0}, {"atoms": "Ti2–O1", "group": "OH₂", "length_ang": 2.172, "bond_order": 0.31, "charge": -0.73, "hydrogen_bonds_accepted": 0, "angle_from_the_leaving_atom": 169}, {"atoms": "Ti2–O3", "group": "O(Si)", "length_ang": 1.828, "bond_order": 0.94, "charge": -0.86, "hydrogen_bonds_accepted": 0, "angle_from_the_leaving_atom": 99}, {"atoms": "Ti2–O5", "group": "O(Si)", "length_ang": 1.825, "bond_order": 0.93, "charge": -0.86, "hydrogen_bonds_accepted": 0, "angle_from_the_leaving_atom": 101}, {"atoms": "Ti2–Cl9", "group": "Cl", "length_ang": 2.481, "bond_order": 0.5, "charge": -0.6, "hydrogen_bonds_accepted": 0, "angle_from_the_leaving_atom": 91}, {"atoms": "Ti2–O12", "group": "OH₂", "length_ang": 2.184, "bond_order": 0.29, "charge": -0.72, "hydrogen_bonds_accepted": 0, "angle_from_the_leaving_atom": 88}]}], "ways_into_side_wells": [{"from": "intermediate 1", "to": "intermediate 2", "point": "saddle 3", "what": "Between the two ends of its descents, H23 moves from O7 to O10.", "unstable_mode_per_cm": "528i", "that_mode_mostly_changes": ["O7–H23", "O10–H23"], "free_energy_at_25_C_kJ_per_mol": {"ωB97M-V": 25.7, "PBE0-D3(BJ)": 26.1, "r²SCAN-D4": 21.2, "LC-ωPBE-D3(BJ)": 24.7, "ωB97M-V in C-PCM": 22.7}, "energy_without_thermal_terms_by_ωB97M-V_kJ_per_mol": -34.8, "centre": "Ti2", "centre's_charge": 1.44, "centre's_neighbours": [{"atoms": "Ti2–O7", "group": "O(Si), which leaves", "length_ang": 2.024, "bond_order": 0.48, "charge": -0.9, "hydrogen_bonds_accepted": 1}, {"atoms": "Ti2–O1", "group": "OH", "length_ang": 1.864, "bond_order": 0.85, "charge": -0.78, "hydrogen_bonds_accepted": 1, "angle_from_the_leaving_atom": 87}, {"atoms": "Ti2–O3", "group": "O(Si)", "length_ang": 1.815, "bond_order": 0.95, "charge": -0.87, "hydrogen_bonds_accepted": 0, "angle_from_the_leaving_atom": 92}, {"atoms": "Ti2–O5", "group": "O(Si)", "length_ang": 1.821, "bond_order": 0.93, "charge": -0.87, "hydrogen_bonds_accepted": 0, "angle_from_the_leaving_atom": 89}, {"atoms": "Ti2–Cl9", "group": "Cl", "length_ang": 2.408, "bond_order": 0.63, "charge": -0.55, "hydrogen_bonds_accepted": 0, "angle_from_the_leaving_atom": 176}], "other_changing_bonds": [{"atoms": "O7–H23", "length_ang": 1.248, "bond_order": 0.37}, {"atoms": "O10–H23", "length_ang": 1.169, "bond_order": 0.46}]}], "net_reaction": {"about": "That bond's reaction with the neutral reagent, between separate molecules in the continuum with no explicit water, each at 1 mol/L but for water, which is pure. Against eight measured equilibria, ωB97M-V's net reactions are 28 kJ/mol (109%) too favourable for the four in which HF replaces a borate's OH, and 6 (47%) off on average for the rest.", "smiles": "Cl + [OH][Ti]([O][SiH3])([O][SiH3])[O][SiH3] >> O[SiH3] + [OH][Ti]([Cl])([O][SiH3])[O][SiH3]", "free_energy_at_25_C_kJ_per_mol": {"ωB97M-V": -17.9, "PBE0-D3(BJ)": -20.9, "r²SCAN-D4": -20.5, "LC-ωPBE-D3(BJ)": -14.0, "CCSD(T)": -20.0, "ωB97M-V in C-PCM": -11.9}, "energy_without_thermal_terms_by_ωB97M-V_kJ_per_mol": -21.8}, "other_saddles_or_held_points": {"about": "These are the structures' own B3LYP-D4 energies, with no thermal terms, above the reactants' complex. None is on the paths above.", "list": [{"between": ["the reactants' complex", "an intermediate with the bond whole, and a new group other than water on the metal"], "is_a_saddle": true, "energy_kJ_per_mol": 61.9, "changing_bonds_ang": ["Ti–Cl 2.97"]}]}, "starts_in_the_search": 9938, "series": ["M(OSiH₃)₂(OH)–OSiH₃, in which what changes is the element M", "Ti(OSiH₃)₂(OH)–OSiH₃ with each etchant"], "structures_ang": {"the separate cluster": ["O 1.269 -1.423 2.219", "Ti 0.492 -0.618 0.782", "O -1.179 -0.075 1.178", "Si -2.641 0.679 1.158", "O 1.432 0.839 0.281", "Si 1.769 2.335 -0.317", "O 0.451 -1.814 -0.571", "Si 0.223 -2.368 -2.105", "H 1.344 -1.009 3.094", "H -2.449 2.135 0.949", "H -3.471 0.128 0.058", "H -3.324 0.451 2.455", "H 2.360 2.204 -1.671", "H 2.735 3.013 0.581", "H 0.523 3.136 -0.398", "H -1.205 -2.221 -2.484", "H 1.065 -1.593 -3.049", "H 0.605 -3.800 -2.161"], "the reactants' complex": ["O -0.071 0.146 1.734", "Ti 0.043 0.351 -0.453", "O -1.702 0.841 -0.398", "Si -3.016 1.668 0.138", "O 0.305 0.176 -2.242", "Si 0.078 -0.750 -3.584", "O 0.855 1.944 -0.114", "Si 1.094 3.129 1.004", "Cl 2.463 -1.230 2.814", "O 1.954 -0.632 -0.159", "O 0.538 -3.304 1.411", "O -0.596 -1.699 -0.356", "H -0.826 -0.384 2.037", "H -2.848 3.114 -0.147", "H -4.226 1.166 -0.560", "H -3.176 1.471 1.601", "H -1.358 -1.099 -3.726", "H 0.878 -1.996 -3.482", "H 0.518 0.018 -4.774", "H 1.689 4.307 0.325", "H 2.018 2.656 2.063", "H -0.200 3.520 1.619", "H 0.720 -0.236 2.198", "H 2.083 -1.453 -0.662", "H 2.246 -0.835 0.769", "H 1.190 -2.756 1.907", "H 1.064 -4.002 0.991", "H -1.554 -1.811 -0.257", "H -0.162 -2.320 0.306"], "saddle 1": ["O 0.234 -2.203 -0.777", "Ti 0.256 -0.609 0.106", "O -0.306 -1.090 1.742", "Si -0.389 -1.250 3.387", "O 2.032 -0.347 0.340", "Si 3.614 -0.371 -0.124", "O -1.872 -0.296 -0.393", "Si -3.196 -0.811 0.503", "Cl 0.872 0.223 -2.718", "O 0.037 1.486 0.282", "O -2.157 0.843 -2.688", "O 1.648 2.875 -1.257", "H 0.513 -2.270 -1.706", "H -1.424 -2.259 3.711", "H -0.752 0.056 3.988", "H 0.930 -1.692 3.900", "H 3.985 0.934 -0.724", "H 3.840 -1.457 -1.110", "H 4.453 -0.614 1.076", "H -4.405 -0.479 -0.284", "H -3.099 -2.270 0.721", "H -3.213 -0.104 1.803", "H -2.053 0.168 -1.282", "H -0.855 1.832 0.118", "H 0.679 2.084 -0.211", "H -1.197 0.790 -2.908", "H -2.351 1.791 -2.613", "H 2.573 2.891 -0.964", "H 1.603 2.147 -1.918"], "intermediate 1": ["O 0.309 1.898 -0.050", "Ti -0.467 0.300 0.412", "O -2.211 0.843 0.526", "Si -3.784 0.377 0.461", "O -0.108 0.232 2.210", "Si -0.671 -0.352 3.636", "O 1.484 -0.602 0.042", "Si 2.170 -2.015 0.627", "Cl -1.185 -2.060 0.390", "O 2.921 0.590 -1.755", "O -0.697 -0.006 -1.737", "O 0.889 1.445 -3.397", "H 1.006 2.018 -0.714", "H -4.080 -0.280 -0.837", "H -4.636 1.588 0.588", "H -4.114 -0.556 1.565", "H -2.143 -0.172 3.726", "H -0.028 0.399 4.745", "H -0.351 -1.792 3.786", "H 1.843 -3.171 -0.236", "H 3.638 -1.803 0.612", "H 1.703 -2.238 2.007", "H 3.436 1.337 -1.414", "H 2.041 -0.102 -0.645", "H 2.286 0.976 -2.403", "H -0.129 0.508 -2.366", "H -0.705 -0.927 -2.041", "H 0.669 2.391 -3.408", "H 0.913 1.176 -4.329"], "saddle 2": ["O 1.345 0.900 2.965", "Ti 0.754 0.555 1.296", "O 0.930 -1.226 1.011", "Si 1.882 -2.543 0.724", "O -1.031 0.668 1.557", "Si -2.653 0.847 1.735", "O -0.607 -0.144 -1.507", "Si -1.397 -1.592 -1.376", "Cl 3.028 0.830 0.286", "O 0.549 2.403 0.325", "O 1.828 -0.021 -2.541", "O -1.336 2.448 -1.457", "H 2.199 0.578 3.302", "H 1.064 -3.763 0.930", "H 2.388 -2.519 -0.669", "H 3.027 -2.555 1.668", "H -3.216 -0.368 2.373", "H -3.296 1.049 0.413", "H -2.928 2.025 2.595", "H -0.429 -2.714 -1.428", "H -2.137 -1.616 -0.096", "H -2.369 -1.748 -2.488", "H 0.298 -0.123 -1.935", "H -0.231 2.515 -0.313", "H 1.339 2.736 -0.131", "H 2.338 0.221 -1.738", "H 2.150 -0.905 -2.778", "H -2.246 2.593 -1.155", "H -1.243 1.469 -1.568"], "the products' complex": ["O 1.021 -1.611 -0.010", "Ti -0.025 -0.393 -0.974", "O 1.073 -0.002 -2.375", "Si 1.255 0.874 -3.755", "O -1.181 -1.546 -1.748", "Si -2.595 -1.808 -2.552", "O 0.320 0.621 2.754", "Si 0.022 1.599 4.064", "Cl -1.481 1.529 -1.543", "O 1.969 -1.374 2.521", "O 1.077 1.110 0.180", "O -1.322 -0.392 0.816", "H 0.993 -0.133 2.808", "H 2.475 0.395 -4.453", "H 1.416 2.314 -3.437", "H 0.085 0.692 -4.649", "H -3.739 -1.332 -1.737", "H -2.735 -3.266 -2.790", "H -2.581 -1.098 -3.854", "H -0.512 0.805 5.197", "H -0.981 2.591 3.617", "H 1.266 2.286 4.494", "H 0.689 -2.524 -0.005", "H 1.721 -1.486 1.566", "H 2.902 -1.111 2.517", "H 0.868 1.124 1.146", "H 0.961 2.021 -0.135", "H -2.099 0.181 0.708", "H -0.864 -0.068 1.630"], "intermediate 2": ["O -1.246 -1.359 0.399", "Ti 0.296 -0.235 -0.639", "O -0.608 -0.535 -2.200", "Si -0.694 -1.441 -3.566", "O -0.565 1.260 -0.040", "Si -1.841 2.235 0.282", "O 1.817 0.505 -1.335", "Si 3.365 0.225 -1.809", "Cl 1.316 -2.494 -0.746", "O 0.120 1.059 3.377", "O -2.019 -0.581 2.801", "O 1.275 -0.271 1.313", "H -1.546 -1.063 1.310", "H -1.618 -0.773 -4.517", "H 0.641 -1.567 -4.202", "H -1.219 -2.796 -3.258", "H -3.113 1.473 0.205", "H -1.704 2.810 1.644", "H -1.879 3.343 -0.706", "H 3.971 1.521 -2.212", "H 3.406 -0.701 -2.966", "H 4.161 -0.347 -0.694", "H -1.071 -2.311 0.459", "H 0.564 0.986 4.238", "H -0.014 2.011 3.237", "H -1.338 0.063 3.104", "H -2.858 -0.094 2.805", "H 0.859 0.217 2.069", "H 1.542 -1.141 1.648"], "saddle 3": ["O 1.251 0.463 1.366", "Ti -0.220 -0.640 1.058", "O -1.892 0.044 1.242", "Si -3.299 0.456 1.996", "O 0.005 -2.363 0.514", "Si 0.376 -3.964 0.637", "O -0.132 -0.061 -0.880", "Si 0.429 -0.860 -2.227", "Cl -0.158 -1.304 3.372", "O -0.948 2.196 -1.163", "O 2.890 1.687 -0.419", "O 1.225 3.523 -1.468", "H 1.614 0.555 2.261", "H -3.980 -0.763 2.496", "H -4.176 1.146 1.018", "H -3.018 1.367 3.133", "H 1.679 -4.135 1.327", "H -0.683 -4.668 1.402", "H 0.463 -4.539 -0.727", "H 1.792 -1.388 -1.982", "H 0.470 0.122 -3.339", "H -0.475 -1.977 -2.588", "H -0.567 1.100 -1.020", "H -0.115 2.782 -1.290", "H -1.377 2.478 -0.337", "H 2.304 1.196 0.212", "H 3.217 1.017 -1.039", "H 1.899 2.862 -1.148", "H 1.425 3.670 -2.406"]}, "run_times": ["search by a learned potential (OrbMol-v2) plus a model of solvation (29 atoms): 785 s on 32 vCPUs (AMD EPYC).", "convergence of saddles, with the descents to their ends, by B3LYP-D4 in C-PCM water, in PySCF, 6 runs (29 atoms): 642 to 2,139 s each on 16 vCPUs (AMD EPYC).", "relaxation of the lowest candidates by B3LYP-D4 in C-PCM water, in PySCF, 4 runs (29 atoms): 639 to 819 s each on 16 vCPUs (AMD EPYC, Intel Xeon).", "search by a learned potential (OrbMol-v2) plus a model of solvation, 7 runs (11 to 29 atoms): 108 to 2,082 s each on 16 vCPUs (AMD EPYC, Intel Xeon).", "vibrations by B3LYP-D4 in C-PCM water, in PySCF, 8 runs (29 atoms): 878 to 2,736 s each on 32 vCPUs (AMD EPYC, Intel Xeon).", "def2-TZVPD single points in PySCF, in four functionals in SMD water, and in ωB97M-V also in C-PCM and a vacuum, 8 runs (29 atoms): 640 to 1,304 s each on 8 vCPUs (AMD EPYC, Intel Xeon).", "relaxation of the lowest candidates by B3LYP-D4 in C-PCM water, in PySCF, 2 runs (14 to 18 atoms): 243 to 323 s each on 8 vCPUs (AMD EPYC).", "vibrations by B3LYP-D4 in C-PCM water, in PySCF, 2 runs (14 to 18 atoms): 200 to 321 s each on 16 vCPUs (AMD EPYC).", "relaxation of the lowest candidates by B3LYP-D4 in C-PCM water, in PySCF, 3 runs (2 to 11 atoms): 16 to 324 s each on 4 vCPUs (AMD EPYC).", "vibrations by B3LYP-D4 in C-PCM water, in PySCF, 3 runs (2 to 11 atoms): 7 to 170 s each on 4 vCPUs (AMD EPYC).", "search by a learned potential (OrbMol-v2) plus a model of solvation, 2 runs (2 to 6 atoms): 9 to 18 s each on 4 vCPUs (AMD EPYC).", "def2-TZVPD single points in PySCF, in four functionals in SMD water, and in ωB97M-V also in C-PCM and a vacuum, 5 runs (2 to 18 atoms): 9 to 432 s each on 4 vCPUs (AMD EPYC)."]}